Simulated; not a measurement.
{"property": "binding of a point defect to a dislocation", "host": "SiC", "host_structure": "4H", "dislocation": "basal 90° Shockley partial", "burgers_vector": "1/3⟨1-100⟩, 1.78 Å long", "line": "⟨11-20⟩", "glide_plane": "(0001)", "core": "C core", "form": "glide set, with the double-period reconstruction", "defect": "Fe in place of Si", "series": ["Substitutes for Si, and its vacancy, at the basal 90° Shockley partial (C core; double period) in 4H-SiC, by defect", "Fe in place of Si at the dislocations of 4H-SiC, by dislocation"], "definition": "The defect's energy in the perfect crystal less that at its best place found at the core, each over the same cell without it, so that a positive value means attraction. The defect is defined by the atoms added and removed, and may take any shape. The main value has the Fermi level at the middle of each method's own gap, and on each side the charge that HSE06 makes stable there, among those found. The cores' own bands keep their filling.", "cell": "A periodic cell of 896 atoms, 12.3 Å long along the line, has two straight dislocations of opposite sign, joined by a ribbon of single Shockley stacking fault. Each lies 19 Å from the nearest other, and the cell was strained to cancel its mean stress, except along the line. The two cores are chemically unlike. One dislocation takes the defect.", "method": "Plane-wave PAW DFT in our DFT code, at 0 K, with no vibrations or spin–orbit coupling. Every run has a cutoff of 330 eV (the middle of its fade, and below the program's default for many elements) and Gaussian smearing of 0.01 eV. r²SCAN relaxed the structures, at its own lattice. The values in HSE06 and a dielectric-dependent r²SCAN hybrid (15.1% exact exchange, which is 1/ε∞ in r²SCAN) are single points on those. Each supercell's energy follows our DFT code's search for lower electronic states, magnetic ones included. The reference is a perfect supercell of 896 atoms with the same length along the line. Forces are under 0.02 eV/Å, at the k-point (¼, ¼, ¼). Charged cells have Kumagai and Oba's correction, with r²SCAN's static permittivity (a mean of 10.0), and the two cells are aligned by the potential at the atoms farthest from the cores. A charge counts only where our own test finds its carriers bound to the defect, and not spread through the cell or along a core. A carrier that only a hybrid's own relaxation would trap is missed.", "search": "At the core the learned potential PET-OMat made 64 relaxations, from unlike sites and from random leaps. At each charge of the main search another learned potential relaxed 44 starts. DFT relaxed 19 structures: the lowest of those and some sites picked for their strain or bonding, and at other charges its own lowest and some with a bond opened. The perfect crystal was searched likewise, with 10 in DFT. At the charge −1 at the core, HSE06 was also run on a structure of higher spin (4 C at 2.02–2.10 Å, 3.6 Å from the core's middle), which in r²SCAN has 5 μB and lies 0.20 eV above the best. It isn't used. At the charge +1 in the perfect crystal, HSE06 was also run on a structure of higher spin (4 C at 1.93 Å), which in r²SCAN has 3 μB and lies 0.10 eV above the best. Each hybrid that ran at that charge takes the lower of the two, which in HSE06 is that structure.", "known_errors": "This kind of calculation missed its small check against measurements. In Si, r²SCAN binds neutral O 44% and neutral B 90% more strongly than measured, and neutral Au 53% more weakly, though measurements average over sites. A weaker check of sites, mostly against images of nitride alloys, passed with 9 of 10: in eight cases in GaN, AlN and diamond (four from one experiment) r²SCAN puts the solute on the observed side of the core, as its size alone would, and in GaN it picks the dislocation that gathers more Al, but not the one that gathers more Mg. Binding energies in other hosts, and the charge levels, are unchecked. In 15 repeats, a cell with 1.8 times the atoms changed r²SCAN's binding by 0.025 eV (3%) on average, and by up to 0.08 eV (20%) for a charged dopant in GaAs. In 5, a longer line changed it by 0.016 eV (1%) on average. In 29 random cases, two searches from different seeds, one twice as wide and neither with exchanges of atoms, gave main values within 0.05 eV in 25. For a vacancy and an interstitial in SiC they differed by 0.6 and 0.7 eV (19 and 66%). In 6 cases the energy at some charge differed by over 0.1 eV, so the other charges and the levels are less sure. On 67 bindings in 14 semiconductors, r²SCAN in VASP differed by 0.024 eV (2%) on average, and at most by 0.18 eV (43%), for Cu in InP. That leaves out five in which VASP ended in another spin state, and those in which it gave no value. In 58 tests of r²SCAN, PBEsol and RPBE on small cells, these settings gave forces within 0.5% of those at 600 eV with the default cores.", "charge": {"at_the_core": 0, "in_the_perfect_crystal": -1}, "binding_energy_eV": {"r²SCAN": 0.85, "HSE06": 0.7, "dielectric-dependent r²SCAN hybrid": 0.65}, "by_charge": {"+2": {"r²SCAN at the core": "leaves holes in a band", "r²SCAN in the perfect crystal": "4 C at 1.88–1.89 Å, 2.0 μB, and metastable, as freeing carriers to a band gains 0.06 eV"}, "+1": {"r²SCAN at the core": "leaves holes in a band", "r²SCAN in the perfect crystal": "4 C at 1.88–1.89 Å, 1.0 μB"}, "0": {"r²SCAN at the core": "4 C at 1.92–2.09 Å, 4.0 μB", "binding_eV": {"r²SCAN": 1.31, "HSE06": 1.39}}, "−1": {"r²SCAN at the core": "4 C at 1.92–2.10 Å, 3.0 μB", "r²SCAN in the perfect crystal": "4 C at 2.00 Å, 5.0 μB", "binding_eV": {"r²SCAN": 0.77, "HSE06": 0.65}}, "−2": {"r²SCAN at the core": "4 C at 1.98–2.15 Å, 4.0 μB", "r²SCAN in the perfect crystal": "4 C at 2.02–2.03 Å, 4.0 μB", "binding_eV": {"r²SCAN": 0.93, "HSE06": 0.89}}}, "charge_levels": {"about": "Transitions between the charges that count, in eV above the perfect crystal's valence edge, so with no shallow, hydrogen-like ones. HSE06 has only the charges that r²SCAN makes stable, or nearly so, in or near its gap, at the core or in the crystal. The core's are given only within the window in which the clean core stays neutral, as judged by the clean array's bands and by opening a bond to trap two carriers.", "r²SCAN": {"crystal's_gap": 2.61, "in_the_perfect_crystal": {"+1/0": 0.52, "0/−1": 0.84}, "window": [0.48, 2.4], "at_the_core": {"0/−1": 1.38}, "binding_eV_with_the_Fermi_level_at_the_window's_ends": [1.28, 0.77]}, "HSE06": {"crystal's_gap": 3.14, "in_the_perfect_crystal": {"+2/+1": 0.03, "+1/0": 0.46, "0/−1": 0.88, "−1/−2": 2.86}, "window": [0.49, 2.91], "at_the_core": {"0/−1": 1.62, "−1/−2": 2.62}, "binding_eV_with_the_Fermi_level_at_the_window's_ends": [1.39, 0.89]}}, "by_place": {"about": "r²SCAN's binding at each unlike place that it relaxed, with the charge 0 there and in the perfect crystal. The crystal has hexagonal and cubic sites, and the reference is the lower, so a place of the other sort includes their difference.", "columns": ["x from the core's middle (Å)", "y", "the clean site's volume (% over the crystal's)", "nearest atoms", "binding (eV)"], "rows": [[0.4, 0.6, 5.9, "4 C at 1.92–2.09 Å", 1.31], [-0.5, 0.6, 3.0, "4 C at 1.91–2.05 Å", 1.05], [2.9, 0.6, 7.4, "4 C at 1.91–2.07 Å", 0.74], [0.0, -1.8, -2.3, "4 C at 1.92–2.01 Å", 0.7], [1.8, 3.1, 6.5, "4 C at 1.98–2.07 Å"], [2.6, -1.9, -5.8, "4 C at 1.92–1.96 Å"], [6.2, -9.4, 0.2, "4 C at 1.95–1.96 Å", -0.02, "between the dislocations"]]}, "structures_in_r²SCAN": {"about": "Of the main states. Atoms are given in Å from the guest, with z along the line, and at the core y normal to (0001). The crystal's nearest neighbours are 1.89 Å apart. A Löwdin charge depends on its basis, and suits only a comparison of the two places.", "clean_core": {"period_ang": 6.16, "in_6.16_ang_of_line": {"rings_of_3_4_5_or_7_atoms": {"5": 4, "7": 8}, "atoms_without_their_four_usual_neighbours": {"C bonded to 1 C and 3 Si": 4}}, "shortest_and_longest_bonds_ang": {"Si–C": [1.82, 2.0], "C–C": [1.68, 1.69]}, "least_and_greatest_bond_angle_deg": [92, 136]}, "at_the_core": {"ang_from_the_core's_middle": 0.7, "side": "away from the extra half-plane (stretched)", "clean_site's_Voronoi_volume_percent_over_the_crystal's": 5.9, "clean_site's_neighbours": {"C": 4}, "electron's_potential_energy_at_the_clean_site_over_the_far_atoms'_eV": -0.14, "nearest_atoms": "4 C at 1.92–2.09 Å", "ang_off_its_site": 0.12, "host_atoms_that_moved_over_0.3_bonds": 0, "Lowdin_charge_e": 1.3, "moment_added_to_the_cell_muB": 4.0, "guest's_Hirshfeld_moment_muB": 3.22, "atoms": ["Fe 0.00 0.00 0.00", "C -1.04 -0.71 1.45", "C 1.83 -0.69 0.45", "C -0.42 1.98 0.32", "C 0.26 -0.77 -1.93", "C -2.48 -0.70 0.64", "Si 2.64 0.02 -1.07", "Si -0.30 -2.56 -1.33", "Si 1.40 2.55 0.39", "Si -1.37 2.55 -1.18", "Si -0.47 -2.55 1.79", "C 1.76 -0.74 -2.51", "Si -0.95 0.03 -3.02", "Si 2.47 0.01 2.04", "C 2.35 1.91 -1.14", "Si 2.10 -2.54 0.39", "Si -0.97 0.05 3.21"]}, "in_the_perfect_crystal": {"nearest_atoms": "4 C at 2.00 Å", "ang_off_its_site": 0.0, "host_atoms_that_moved_over_0.3_bonds": 0, "Lowdin_charge_e": 1.37, "moment_added_to_the_cell_muB": 5.0, "guest's_Hirshfeld_moment_muB": 3.66, "charge_correction_eV": 0.07, "atoms": ["Fe 0.00 0.00 0.00", "C -0.95 -0.67 1.63", "C -0.94 -0.67 -1.63", "C 1.89 -0.67 0.00", "C 0.00 2.00 0.00", "Si -0.01 -0.01 3.07", "Si -0.01 -0.01 -3.08", "Si 2.67 -0.01 1.53", "Si 2.67 -0.01 -1.53", "Si -2.66 -0.01 -1.55", "Si -2.66 -0.01 1.55", "Si 1.78 -2.51 0.00", "Si 1.77 2.52 0.00", "Si -0.89 -2.51 -1.55", "Si -0.89 -2.51 1.55", "Si -0.89 2.52 1.53", "Si -0.89 2.52 -1.53"]}}, "run_times": ["r²SCAN relaxation of the host alone in the dipole's cell, with a search for lower electronic states, in our DFT code (896 atoms): 516 s on 32 vCPUs (AMD EPYC).", "a search of a defect's sites and shapes, with the learned potential PET-OMat, 2 runs (896 atoms): 253 to 282 s each on 16 vCPUs (AMD EPYC).", "r²SCAN relaxation of the defect in the dipole's cell, with a search for lower electronic states, in our DFT code, 19 runs (896 atoms): 73 to 201 s each on one H100.", "relaxations with a learned potential, and not DFT, 10 runs (896 atoms): 7 to 16 s each on one shared H100.", "HSE06 single point of the defect in the dipole's cell, with a search for lower electronic states, in our DFT code, 5 runs (896 atoms): 158 to 342 s each on one H100.", "HSE06 single point of the host alone in the dipole's cell, with a search for lower electronic states, in our DFT code (896 atoms): 58 s on one H200.", "r²SCAN relaxation of carriers that the clean core traps, in the dipole's cell, with a search for lower electronic states, in our DFT code, 2 runs (896 atoms): 707 to 1,144 s each on 32 vCPUs (AMD EPYC).", "HSE06 single point of carriers that the clean core traps, in the dipole's cell, with a search for lower electronic states, in our DFT code (896 atoms): 91 s on one H200.", "dielectric-dependent r²SCAN hybrid single point of the defect in the dipole's cell, with a search for lower electronic states, in our DFT code (896 atoms): 209 s on one H100.", "dielectric-dependent r²SCAN hybrid single point of the host alone in the dipole's cell, with a search for lower electronic states, in our DFT code (896 atoms): 86 s on one H100.", "r²SCAN relaxation of the host alone in the perfect supercell, with a search for lower electronic states, in our DFT code (896 atoms): 455 s on 32 vCPUs (AMD EPYC).", "r²SCAN relaxation of the defect in the perfect supercell, with a search for lower electronic states, in our DFT code, 10 runs (896 atoms): 64 to 241 s each on one H100.", "HSE06 single point of the defect in the perfect supercell, with a search for lower electronic states, in our DFT code, 6 runs (896 atoms): 127 to 585 s each on one H100.", "HSE06 single point of the host alone in the perfect supercell, with a search for lower electronic states, in our DFT code (896 atoms): 61 s on one H200.", "dielectric-dependent r²SCAN hybrid single point of the defect in the perfect supercell, with a search for lower electronic states, in our DFT code (896 atoms): 204 s on one H100.", "dielectric-dependent r²SCAN hybrid single point of the host alone in the perfect supercell, with a search for lower electronic states, in our DFT code (896 atoms): 88 s on one H100."]}